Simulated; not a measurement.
{"formula": "MgIn4Ga", "space_group": "Pmmm", "property": "orbital make-up of the electronic states", "method": {"name": "r²SCAN, with Löwdin's projections of the states", "program": "our DFT code", "known_error": "In our tests on 61 crystals, our DFT code and VASP agreed within 0.05 eV on a centre and 1 point on a share nine times in ten, but another choice of orbitals often changes a share by 10 to 60% of itself, and typically moves a centre by 0.1 eV, or by 0.3 for an early metal's d and 0.7 for a metal's p."}, "notes": ["Our DFT code projects the states on free atoms' orbitals, made orthogonal by Löwdin's method, and our own script averages over energy, so counts and shares are approximate.", "A shell's centre is the mean energy of the middle 80% of its filled states, over all its element's atoms, and its marks are the means around their 10% and 90% points. Its count includes its share of the bonds, so a formally empty shell has one too.", "Energies are from the Fermi level, and states are counted down to −17 eV. A shell may have gaps between its marks, so its centre is a mean and needn't be a level. Weight in a distant band can pull a mark far out, and the centre too.", "Densities of states are of both spins, and are converged to about 5%, except beside narrow peaks and in dips. Those at the Fermi level are averaged over about 0.1 eV, so beside a steep edge they take in its tail.", "The rest of the states lies in shells that aren't named, such as most elements' outer s, or in no orbital, as between the atoms. Most metals' empty p shells aren't projected on, so their neighbours' counts and shares take in part of that weight.", "These states are calculated without spin–orbit coupling, which would split In 5p."], "structure": {"cell": {"a": 3.195, "b": 3.437, "c": 13.092}, "sites": [["Mg", "1a", 0, 0, 0], ["In", "2s", 0.5, 0, 0.3536], ["In", "2t", 0.5, 0.5, 0.1578], ["Ga", "1g", 0, 0.5, 0.5]], "relaxed_in": "r²SCAN", "starting_structure": "a calculated one from the Alexandria database"}, "values": {"filled_shells": {"In 5s": {"electrons_per_atom": 1.3, "centre_eV": -5.04, "lower_mark_eV": -8.5, "upper_mark_eV": -1.3}, "In 5p": {"electrons_per_atom": 2.0, "centre_eV": -3.3, "lower_mark_eV": -7.7, "upper_mark_eV": -0.6}, "Ga 4s": {"electrons_per_atom": 1.3, "centre_eV": -5.22, "lower_mark_eV": -9.4, "upper_mark_eV": -1.1}, "Ga 4p": {"electrons_per_atom": 1.8, "centre_eV": -3.87, "lower_mark_eV": -8.4, "upper_mark_eV": -0.7}}, "states_at_the_fermi_level_per_eV_per_atom": 0.38, "mean_states_per_eV_per_atom_in_ranges_from_the_fermi_level": {"−1.5 to 0 eV": 0.4, "−0.3 to 0 eV": 0.4, "0 to 0.3 eV": 0.38, "0 to 1.5 eV": 0.41}, "shares_at_the_fermi_level_percent": {"In 5p": 56, "In 5s": 20, "Ga 4p": 11, "Ga 4s": 5, "the rest": 8}, "states_at_the_fermi_level_per_eV_per_atom_of_its_element": {"In 5s": 0.11, "In 5p": 0.32, "Ga 4s": 0.12, "Ga 4p": 0.24}}, "ground_state": {"method": "r²SCAN", "program": "our DFT code", "energy_above_hull_meV_per_atom": 58, "magnetic_order": "none"}, "notes_on_the_results": {"notes": ["Within 1.5 eV of the Fermi level the density of states, per eV and atom and averaged over about 0.1 eV, is highest (0.45) at +1.20 eV. Within 1.5 eV of the Fermi level it is lowest (0.37) at +0.05 eV.", "The remaining notes are on the crystal's structure and ground state.", "The crystal's relaxation began in space group P2/m with 6 atoms in the primitive cell, and ended within 0.03 Å of the higher symmetry of space group Pmmm."]}, "run_times": {"this_property": ["Our DFT code, r²SCAN single point with density of states (6 atoms, 330 k-points, 1,995-point k-mesh for the density of states): 14 s on 16 vCPUs (Intel Xeon)."]}}